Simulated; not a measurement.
{"formula": "V3Sn", "space_group": "Pm-3n", "property": "relaxed structure and ground state", "method": {"name": "rVV10", "program": "VASP 6.6.1", "in_general": "The crystal is relaxed with density functional theory in VASP, a plane-wave PAW code, using rVV10, a nonlocal van der Waals functional, with spin. DFT starts from a learned potential's guess (PET-MAD or PET-OMat) where that lies near the starting structure, and from the starting structure too where the guess goes far. A few collinear magnetic orders are tried wherever a moment survives, and the relaxation keeps the starting symmetry unless such an order lowers it. All this is at 0 K, for perfectly ordered crystals, without zero-point energy, spin–orbit coupling or a Hubbard U. VASP gives the energies, forces and stresses, and our own optimiser moves the atoms and the cell, with the stress corrected for the finite cutoff."}, "values": {"volume_Å3_per_atom": 15.43, "density_g_per_cm3": 7.31, "formation_energy_eV_per_atom": -0.01, "band_gap_eV": 0.0, "magnetic_order": "none"}, "structure": {"cell": {"a": 4.979}, "sites": [["V", "6c", 0.25, 0, 0.5], ["Sn", "2a", 0, 0, 0]], "relaxed_in": "rVV10", "starting_structure": "a measured one from the Crystallography Open Database", "before_relaxation": {"space_group": "Pm-3n", "cell": {"a": 4.97}, "sites": [["V", "6c", 0.25, 0, 0.5], ["Sn", "2a", 0, 0, 0]]}}, "measured": ["Measured at an unlisted temperature: a = 4.970 Å (Kanematsu, Transactions of the Japan Institute of Metals, 1986; COD 1540204). The relaxed volume is 0.5% larger."], "notes_on_the_results": {"notes": ["Relaxed V₃Sn: space group Pm-3n, 8 atoms in the primitive cell, 15.43 Å³ per atom, 7.31 g/cm³", "Neighbours: V has 10 V (2 at 2.49 and 8 at 3.05 Å) and 4 Sn at 2.78 Å. Sn has 12 V at 2.78 Å [icosahedron].", "Formation energy: −0.010 eV per atom, from bcc V (space group Im-3m) and grey Sn (space group Fd-3m).", "Magnetism: no moments. No lower state came from starting with parallel or opposed spins.", "Band gap (rVV10): none, so it is a metal. The density of states at the Fermi level, averaged over about 0.1 eV, is 1.73 per eV per atom."]}, "run_times": {"this_calculation": ["VASP, rVV10 single point, 8 runs (8 atoms): from 50 s (256 k-points, light settings) to 3.1 min (256 k-points, spin-polarised, light settings) on 16 vCPUs, summing to 12 min.", "VASP, rVV10 single point, 3 runs (16 atoms, 128 k-points, spin-polarised, light settings): 4.7 to 9.4 min each on 32 vCPUs (AMD EPYC), summing to 21 min.", "The learned potential PET-OMat, finite-difference Hessian to precondition DFT's relaxation (8 atoms): 11 s on 4 vCPUs (AMD EPYC).", "VASP, rVV10 relaxation (8 atoms, 256 k-points, 2 steps): 95 s on 16 vCPUs (AMD EPYC).", "VASP, rVV10 single point with band energies (8 atoms, 500 k-points, bands at 44 k-points): 79 s on 16 vCPUs (AMD EPYC).", "Together these used 15 vCPU-hours."]}}